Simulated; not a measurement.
{"title": "Later ligand exchange, on hydroxylated monoclinic HfO₂(001), with 7.6 bridging OH per nm²: first AlMe₂(OiPr) monomer binds at O–H and loses Me as CH₄; and in this step the grafted group loses Me as CH₄ to another O–H", "sort": "later ligand exchange", "process": "Steps of this sort occur in a precursor's half-cycle of atomic layer deposition. These molecules and this surface are one of many combinations that were calculated for comparison, and need not be a working process.", "equation": "O–H* + O–AlMe(OiPr)* → (O)₂Al(OiPr)* + CH₄", "notation": "A star marks what is bound to the surface. The atoms before a grafted atom count the surface's hydrogens that its ligands have taken, and it may be bonded to more. Me is methyl and OiPr is isopropoxo.", "surface": "hydroxylated monoclinic HfO₂(001), with 7.6 bridging OH per nm², carrying the product of O–H* + AlMe₂(OiPr) → O–AlMe(OiPr)* + CH₄. Its Al atom is bonded to two O and one OH of the face's own", "molecules": ["AlMe₂(OiPr), isopropoxodimethylaluminium (DMAI)", "CH₄, methane"], "series": [{"series": "on several surfaces: first AlMe₂(OiPr) monomer binds at X–H and loses Me as CH₄; and in this step the grafted group loses Me as CH₄ to another X–H", "what_changes": "the surface", "here": "hydroxylated monoclinic HfO₂(001), with 7.6 bridging OH per nm²"}, {"series": "on hydroxylated monoclinic HfO₂(001), with 7.6 bridging OH per nm²: first a precursor of Al binds at O–H and loses Me as CH₄; and in this step the grafted group loses Me as CH₄ to another O–H", "what_changes": "the rest of the precursor", "here": "AlMe₂(OiPr) monomer"}, {"series": "on hydroxylated monoclinic HfO₂(001), with 7.6 bridging OH per nm²: AlMe₂(OiPr) monomer loses one Me after another, the first as it arrives from the gas", "what_changes": "the number of ligands already lost", "here": 1}], "method": {"slab": "The slab was cut from the bulk crystal, with 4 trilayers, of which the lowest is held. Water was split on it, at places that were sought with the learned potential PET-MAD and ranked in r²SCAN+rVV10. Its back has the same ending, which is held too. The cell has r²SCAN+rVV10's own lattice constants. For this record DFT relaxed all but the 36 held atoms of the slab's 135 (AlHf₃₂C₄H₂₅O₇₃), in a periodic cell of 10.18 by 10.37 Å at 90° (1.06 nm²) that is 27.5 Å high. Any DFT that went into making the slab beforehand, as for its lattice constants, was done in our DFT code, another plane-wave PAW code.", "dft": "Plane-wave PAW DFT in VASP 6.6.1, with a cutoff of 500 eV, the Γ point alone, Gaussian smearing of 0.01 eV and a dipole correction. Each gas is one molecule in a box, at the same cutoff. The PAW datasets are VASP's Al, C_GW_new, H_GW, Hf_sv_GW and O_GW_new, whose projectors are applied in real space on slabs. Structures were converged on r²SCAN+rVV10's own forces, to 0.03 eV/Å unless a doubt says otherwise, by our optimiser, in which a learned potential only chooses the next point. Each energy is then a single point from a fresh start, with its total moment held at a whole number. Where a closed shell on a slab had orbitals that polarise easily, or a narrow gap, a start with opposed moments was tried too, and a triplet if that won, if the gap was narrow or, in r²SCAN+rVV10, if one atom had filled and empty levels close together. A molecule with a small gap was tried at other total moments. Other methods began from r²SCAN+rVV10's moments, and on a slab kept an open shell's total. The lowest state is given, and that search can miss a lower one. The values in HSE06-D3(BJ), rev-vdW-DF2 and RPBE are such single points on r²SCAN+rVV10's structures, and not those methods' own minima or saddles. RPBE has no dispersion term, so can put a state that dispersion binds, as it does a large adsorbed molecule, far too high. Short launches in RPBE start each run, seed its spins, and print the charges of r²SCAN+rVV10's orbitals, which they then hold still. Their energies and forces, of which VASP can warn, aren't used.", "search": "Paths were searched with the potential PET-MAD (PET-MAD-S 1.6, learned from r²SCAN without spin), with D3(BJ) added. From 11 choices of reacting atoms it relaxed 220 poses with the bonds half made, tried to climb from 32 of them to saddles, and drove the bonds from 20 other starts, and found 37 paths, repeats included. The choices were of these sorts: at an OH bonded to one Al and two Hf, with that group's own hydrogen; at an OH bonded to two Hf, with that group's own hydrogen; at an OH bonded to two Hf, with the proton of a neighbour, an OH bonded to two Hf; at an OH bonded to one Al and two Hf, with the proton of a neighbour, an OH bonded to two Hf; at an O atom bonded to three Hf, with the proton of a neighbour, an OH bonded to two Hf; with the proton of an OH bonded to two Hf, the Al keeping the bonds that it has. A second learned potential made 184 further searches for saddles. 4 of the lowest paths were then tried in DFT. The record gives one that runs downhill from the gas if there is one, and otherwise the lowest, preferring those without side reactions. Each saddle has a negative curvature in DFT, and was followed down on both sides. A lower path, or another reaction altogether, may exist.", "zero_point_terms": "They are harmonic, from the vibrations of 12 atoms at and around the reacting bonds, with all the others held. Each is for r²SCAN+rVV10's own states, and needn't suit a method whose value is between others. DFT's are from central differences of 0.03 Å, which soften the turning of an X–H, so that a free H₂'s or HF's reads up to about 200i cm⁻¹. "}, "known_errors": ["This sort of step missed our check against measurements. Against 4 measured apparent activation energies, of silanes with silica's OH and of water with Al–CH₃, with zero-point terms added, r²SCAN+rVV10 was off by 0.27 eV on average (31% of their mean size), and too low in 2. On the same structures the error was 0.26 eV (30%) in HSE06-D3(BJ), 0.28 eV (33%) in rev-vdW-DF2, 0.48 eV (56%) in RPBE. Of 5 differences over 0.3 eV between those cases, r²SCAN+rVV10 had the right sign in 3, and was off by 0.45 eV (55%) on average. One reference was measured in supercritical CO₂, and one is our slope through two measured rates. No barrier of a metal precursor, or on a nitride, was checked. As a rough test of energies, one molecule's ligand exchanges in r²SCAN+rVV10 released this share of a whole cycle's measured heat, which includes the film's condensation: 72% for Al₂O₃. These checks, and any counts of repeated searches, are from calculations in our DFT code, another code. On our DFT code's structures for 81 cases, VASP's barriers and energies differed from that code's by a mean 0.016 eV in r²SCAN+rVV10 (1.4% of their mean size), by 0.009 eV or less in HSE06-D3(BJ) and RPBE (under 1%), and by 0.031 eV in rev-vdW-DF2 (3%). In the 38 quickest of 64 cases that were repeated whole, r²SCAN+rVV10's values differed by a median 0.013 eV (1%). But three of those searches ended with another path or site, and had values up to fourfold, or 1.5 eV, apart.", "In 97 random steps of this kind, searched with one potential, a second search with twice the tries found a path more than 0.1 eV lower, or one with no barrier, in 16, where barriers averaged 0.9 eV. Three slower ones hadn't ended, and neither search can find a mechanism that wasn't among its routes.", "In our DFT code, a finer k-mesh moved barriers and reaction energies by under 0.01 eV on average (under 1%), and by 0.17 eV at most.", "Energies are electronic ones, extrapolated to no smearing, with no zero-point, thermal or entropy terms and no spin–orbit coupling. They hold for this slab and coverage, and the slab's size wasn't varied for this case."], "reacting_bonds": {"site_and_mechanism": "at an OH bonded to one Al and two Hf, with that group's own hydrogen", "bonds_to_form": ["H117–C121"], "bonds_to_break": ["O112–H117", "Al120–C121"]}, "outcome": "One saddle was found on the path.", "values": [{"quantity": "barrier", "definition": "The energy of the saddle less that of the surface before the step.", "eV": {"r²SCAN+rVV10": 0.95, "HSE06-D3(BJ)": 1.0, "rev-vdW-DF2": 0.95, "RPBE": 1.01}, "agreement": "The slab's 3 methods with dispersion span 0.05 eV, or 5% of r²SCAN+rVV10's value.", "zero_point_term_to_add_eV": {"r²SCAN+rVV10": -0.11}}, {"quantity": "reverse barrier", "definition": "The energy of the saddle less that of the path's end.", "eV": {"r²SCAN+rVV10": 1.1, "HSE06-D3(BJ)": 1.16, "rev-vdW-DF2": 1.09, "RPBE": 1.18}, "agreement": "The slab's 3 methods with dispersion span 0.07 eV, or 6% of r²SCAN+rVV10's value.", "zero_point_term_to_add_eV": {"r²SCAN+rVV10": -0.11}}, {"quantity": "reaction energy", "definition": "The energy of the products apart less that of the surface before the step. It's negative where the step releases energy. The surface after was relaxed from this path's end, and may not be in its lowest form.", "eV": {"r²SCAN+rVV10": 0.12, "HSE06-D3(BJ)": 0.15, "rev-vdW-DF2": 0.09, "RPBE": -0.32}, "agreement": "The slab's 3 methods with dispersion agree on the sign, and span 0.06 eV, or 50% of r²SCAN+rVV10's value. RPBE, without dispersion, has the opposite sign to r²SCAN+rVV10.", "zero_point_term_to_add_eV": {"r²SCAN+rVV10": -0.03}}, {"quantity": "reaction energy before anything leaves", "definition": "The energy of the path's end less that of the surface before the step.", "eV": {"r²SCAN+rVV10": -0.16, "HSE06-D3(BJ)": -0.15, "rev-vdW-DF2": -0.14, "RPBE": -0.17}, "agreement": "The slab's 3 methods with dispersion agree on the sign, and span 0.02 eV, or 12% of r²SCAN+rVV10's value. RPBE, without dispersion, has the same sign as r²SCAN+rVV10.", "zero_point_term_to_add_eV": {"r²SCAN+rVV10": 0.0}}, {"quantity": "desorption energy of what leaves", "definition": "The energy of the products apart less that of the path's end. It includes the surface's relaxation afterwards, and no barrier to it was searched for.", "eV": {"r²SCAN+rVV10": 0.28, "HSE06-D3(BJ)": 0.3, "rev-vdW-DF2": 0.23, "RPBE": -0.15}, "agreement": "The slab's 3 methods with dispersion agree on the sign, and span 0.07 eV, or 25% of r²SCAN+rVV10's value. RPBE, without dispersion, has the opposite sign to r²SCAN+rVV10.", "zero_point_term_to_add_eV": {"r²SCAN+rVV10": -0.03}}], "rate_constants": {"about": "log₁₀ of rates in s⁻¹ over one saddle at one site, by harmonic transition-state theory. Each takes its method's energies, and r²SCAN+rVV10's quantum vibrations of the atoms that the zero-point terms cover, with those under 50 cm⁻¹ raised to that. The spread is that of the methods with dispersion. It isn't the whole error, since tunnelling, other paths, anharmonic motion and the other atoms' entropy are left out. None is given where a barrier is too low for the theory, or from a molecule that the method binds by under 3kT. They haven't been checked against measurements, and aren't rates of growth or etching.", "tables": [{"of": "From the surface before the step over the saddle.", "rates": [{"celsius": 100, "log10_per_second": {"r²SCAN+rVV10": 1.6, "HSE06-D3(BJ)": 0.9, "rev-vdW-DF2": 1.6, "RPBE": 0.8}, "spread_in_decades": 0.7}, {"celsius": 200, "log10_per_second": {"r²SCAN+rVV10": 4.1, "HSE06-D3(BJ)": 3.5, "rev-vdW-DF2": 4.0, "RPBE": 3.4}, "spread_in_decades": 0.6}, {"celsius": 300, "log10_per_second": {"r²SCAN+rVV10": 5.6, "HSE06-D3(BJ)": 5.2, "rev-vdW-DF2": 5.6, "RPBE": 5.1}, "spread_in_decades": 0.4}, {"celsius": 400, "log10_per_second": {"r²SCAN+rVV10": 6.8, "HSE06-D3(BJ)": 6.3, "rev-vdW-DF2": 6.7, "RPBE": 6.3}, "spread_in_decades": 0.5}]}, {"of": "Backwards from the path's end over the saddle. The molecule can desorb instead, so this doesn't rank gases by how readily they react.", "rates": [{"celsius": 100, "log10_per_second": {"r²SCAN+rVV10": -2.0, "HSE06-D3(BJ)": -2.7, "rev-vdW-DF2": -1.9, "RPBE": null}, "spread_in_decades": 0.8}, {"celsius": 200, "log10_per_second": {"r²SCAN+rVV10": 0.7, "HSE06-D3(BJ)": 0.2, "rev-vdW-DF2": 0.9, "RPBE": null}, "spread_in_decades": 0.7}, {"celsius": 300, "log10_per_second": {"r²SCAN+rVV10": 2.6, "HSE06-D3(BJ)": 2.1, "rev-vdW-DF2": 2.7, "RPBE": null}, "spread_in_decades": 0.6}, {"celsius": 400, "log10_per_second": {"r²SCAN+rVV10": 3.8, "HSE06-D3(BJ)": 3.5, "rev-vdW-DF2": 3.9, "RPBE": null}, "spread_in_decades": 0.4}]}]}, "notes": ["A separate search over sites and conformers found no product of this equation alone that lies more than 0.05 eV below this path's.", "HSE06-D3(BJ)'s exact exchange is on VASP's coarser grid (PRECFOCK = Fast). "], "states": {"about": "All of these are r²SCAN+rVV10's, unless a key names another method. An atom's number is its place in the cell, and a bonded neighbour is any atom within about 1.3 times the sum of the covalent radii, which at a saddle can be a mere contact. Energies count from the surface before the step, with any arriving gas far away. An imaginary wavenumber is from DFT's curvature along a direction that the optimiser's model gave, so its size is roughly a lower limit. Stiff vibrations are the harmonic ones above 1300 cm⁻¹, of the atoms around the reacting bonds alone. A slab's gap and edges are those of the whole thin slab at its k-points, surface states and underside included, so they aren't the material's own. Where a molecule has no bound empty level, its LUMO is a state of its box. The dipole is the whole cell's, and is positive where its positive end is on top. Bader's charges are from VASP's smooth valence density, in basins that critic2 found, and in tests lay up to 0.23 e from those of our DFT code (about 6% of Si's, and 10% of H's). ", "in_order": [{"state": "the surface before the step", "is": "a minimum", "energy_eV": 0.0, "lengths_Å": {"H117–C121": 2.77, "O112–H117": 0.96, "Al120–C121": 1.97}, "stiff_vibrations_per_cm": [1449, 1461, 2987, 3046, 3111, 3795], "bonded_neighbours_Å": {"O112": "H117 0.96, Al120 2.11, Hf97 2.15, Hf93 2.28", "H117": "O112 0.96", "Al120": "O103 1.83, O108 1.84, O128 1.86, O112 2.11, C121 1.97", "C121": "H124 1.09, H122 1.10, H123 1.10, Al120 1.97"}, "bader_charges_e": {"O112": -1.38, "H117": 0.65, "Al120": 2.44, "C121": -0.59}, "gap_eV": {"r²SCAN+rVV10": 4.25, "HSE06-D3(BJ)": 5.29}, "band_edges_from_the_vacuum_eV": {"r²SCAN+rVV10": {"highest_filled": -6.45, "lowest_empty": -2.2}, "HSE06-D3(BJ)": {"highest_filled": -7.13, "lowest_empty": -1.83}}, "dipole_e_Å": 0.07}, {"state": "the path's start", "is": "a minimum", "energy_eV": 0.0, "lengths_Å": {"H117–C121": 2.75, "O112–H117": 0.96, "Al120–C121": 1.97}}, {"state": "the saddle", "is": "a saddle", "energy_eV": 0.95, "lengths_Å": {"H117–C121": 1.37, "O112–H117": 1.25, "Al120–C121": 2.14}, "angles_deg": {"O112–H117–C121": 162, "Al120–C121–H117": 57}, "imaginary_wavenumber_per_cm": 1150, "stiff_vibrations_per_cm": [1308, 1405, 1434, 1731, 3016, 3086, 3123], "bonded_neighbours_Å": {"O112": "H117 1.25, Al120 2.00, Hf97 2.08, Hf93 2.21", "H117": "O112 1.25, C121 1.37, Al120 1.81", "Al120": "O103 1.77, O108 1.79, O128 1.81, O112 2.00, H117 1.81, C121 2.14", "C121": "H123 1.09, H124 1.09, H122 1.10, H117 1.37, Al120 2.14"}, "bader_charges_e": {"O112": -1.37, "H117": 0.43, "Al120": 2.47, "C121": -0.58}, "gap_eV": {"r²SCAN+rVV10": 4.76, "HSE06-D3(BJ)": 5.9}, "dipole_e_Å": 0.35}, {"state": "the path's end", "is": "a minimum", "energy_eV": -0.16, "lengths_Å": {"H117–C121": 1.09, "O112–H117": 3.51, "Al120–C121": 4.03}, "bonded_neighbours_Å": {"O112": "Al120 1.77, Hf97 2.10, Hf93 2.23", "H117": "C121 1.09", "Al120": "O103 1.75, O128 1.76, O108 1.76, O112 1.77", "C121": "H122 1.09, H117 1.09, H124 1.09, H123 1.09"}, "bader_charges_e": {"O112": -1.44, "H117": 0.03, "Al120": 2.46, "C121": 0.02}, "gap_eV": {"r²SCAN+rVV10": 4.76, "HSE06-D3(BJ)": 5.9}, "dipole_e_Å": 0.31}, {"state": "the surface after the step", "is": "a minimum", "bonded_neighbours_Å": {"O112": "Al120 1.77, Hf97 2.10, Hf93 2.23", "Al120": "O103 1.75, O128 1.76, O108 1.76, O112 1.77"}, "bader_charges_e": {"O112": -1.44, "Al120": 2.46}, "gap_eV": {"r²SCAN+rVV10": 4.76, "HSE06-D3(BJ)": 5.91}, "band_edges_from_the_vacuum_eV": {"r²SCAN+rVV10": {"highest_filled": -6.59, "lowest_empty": -1.83}, "HSE06-D3(BJ)": {"highest_filled": -7.34, "lowest_empty": -1.44}}, "dipole_e_Å": 0.29}, {"state": "the leaving gas", "is": "a molecule of CH₄", "lengths_Å": {"H117–C121": 1.09}, "bonded_neighbours_Å": {"H117": "C121 1.09", "C121": "H124 1.09, H122 1.09, H117 1.09, H123 1.09"}, "bader_charges_e": {"H117": 0.01, "C121": 0.01}, "homo_lumo_gap_eV": {"r²SCAN+rVV10": 9.67, "HSE06-D3(BJ)": 10.15}}]}, "structures": {"about": "Positions in Å of the reacting groups and the atoms that hold them, with the vacuum along +z. The slab is periodic in its plane, so two bonded atoms may be printed a cell apart. The minima and saddles are r²SCAN+rVV10's.", "the path's start": "Hf93 6.72 7.93 15.50; Hf97 8.86 10.57 15.72; O103 5.59 9.43 16.33; O108 7.41 11.57 16.77; O112 7.97 9.10 17.01; H117 8.43 8.49 17.59; Al120 6.41 10.34 17.69; C121 6.98 9.82 19.50; H122 8.07 9.96 19.60; H123 6.81 8.75 19.65; H124 6.53 10.33 20.35; O128 4.76 11.19 17.84", "the saddle": "Hf93 6.76 7.94 15.49; Hf97 8.85 10.54 15.73; O103 5.51 9.42 16.23; O108 7.40 11.63 16.79; O112 7.90 9.14 16.95; H117 7.59 9.17 18.16; Al120 6.39 10.33 17.47; C121 6.95 9.46 19.34; H122 7.74 8.83 19.76; H123 6.01 8.95 19.58; H124 7.00 10.40 19.90; O128 4.81 11.10 17.89", "the path's end": "Hf93 6.77 7.94 15.48; Hf97 8.85 10.53 15.76; O103 5.48 9.49 16.02; O108 7.42 11.71 16.76; O112 7.76 9.24 17.00; H117 5.89 6.69 18.52; Al120 6.40 10.35 17.23; C121 5.01 7.04 19.06; H122 5.12 6.83 20.12; H123 4.10 6.56 18.69; H124 4.92 8.13 18.93; O128 4.91 10.90 17.97"}, "run_times": ["search for the lowest product with the learned potential PET-MAD and D3(BJ), 2 runs (135 to 140 atoms): 386 to 801 s each on 16 vCPUs (AMD EPYC, Intel Xeon).", "first guesses at the step's saddles with the learned potential PET-MAD and D3(BJ), 2 runs (135 to 140 atoms): 496 to 1,219 s each on 16 vCPUs (AMD EPYC, Intel Xeon).", "relaxations with a learned potential, and not DFT, 2 runs (130 to 135 atoms): 17 to 70 s each on one shared H100.", "checks of the proposed structures with the learned potential PET-MAD and D3(BJ), 3 runs (135 to 140 atoms): 52 to 220 s each on 8 vCPUs (AMD EPYC, Intel Xeon).", "r²SCAN+rVV10 relaxation in VASP, with the learned potential PET-MAD choosing the steps, 11 runs (120 to 135 atoms): 370 to 971 s each on 32 vCPUs (AMD EPYC, Intel Xeon).", "r²SCAN+rVV10 single point in VASP, after a rough start in RPBE, 14 runs (120 to 135 atoms): 252 to 606 s each on 32 vCPUs (AMD EPYC, Intel Xeon).", "r²SCAN+rVV10 relaxation of a molecule in VASP, with the learned potential PET-MAD choosing the steps, 3 runs (5 to 20 atoms): 131 to 2,907 s each on 8 vCPUs (AMD EPYC, Intel Xeon).", "r²SCAN+rVV10 single point of a molecule in VASP, after a rough start in RPBE, 3 runs (5 to 20 atoms): 81 to 180 s each on 8 vCPUs (AMD EPYC, Intel Xeon).", "search for the step's paths with the learned potential PET-MAD and D3(BJ) (135 atoms): 5,826 s on 16 vCPUs (AMD EPYC).", "searches for saddles and their ends with a learned potential, and not DFT, 3 runs (135 atoms): 33 to 387 s each on one shared H100.", "turning groups about their bonds, with no energies: 4 s on 4 vCPUs (AMD EPYC).", "r²SCAN+rVV10 search for saddles and their ends in VASP, with the learned potential PET-MAD choosing the steps (135 atoms): 5,406 s on 32 vCPUs (AMD EPYC).", "rev-vdW-DF2 single point of a molecule in VASP, after a rough start in RPBE (5 atoms): 45 s on 8 vCPUs (AMD EPYC).", "RPBE single point of a molecule in VASP, after a rough start in RPBE (5 atoms): 27 s on 8 vCPUs (AMD EPYC).", "HSE06-D3(BJ) single point of a molecule in VASP, after a rough start in RPBE (5 atoms): 24 s on 8 vCPUs (AMD EPYC).", "rev-vdW-DF2 single point in VASP, after a rough start in RPBE, 4 runs (130 to 135 atoms): 260 to 486 s each on 16 vCPUs (AMD EPYC).", "RPBE single point in VASP, after a rough start in RPBE, 4 runs (130 to 135 atoms): 211 to 342 s each on 16 vCPUs (AMD EPYC, Intel Xeon).", "HSE06-D3(BJ) single point in VASP, after a rough start in RPBE, 4 runs (130 to 135 atoms): 521 to 1,423 s each on 32 vCPUs (AMD EPYC).", "r²SCAN+rVV10 force constants by finite differences in VASP, 4 runs (130 to 135 atoms): 4,524 to 7,619 s each on 32 vCPUs (AMD EPYC, Intel Xeon).", "r²SCAN+rVV10 force constants by finite differences in VASP (5 atoms): 713 s on 8 vCPUs (AMD EPYC)."]}